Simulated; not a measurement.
{"formula": "SrAgAs", "space_group": "P6_3/mmc", "property": "band gap", "method": {"name": "HSE06, without phonons or spin–orbit coupling, but for the values that name the coupling", "program": "dft", "known_error": "In our tests on 80 compounds of Cu or Ag, HSE06 missed the measured gap by 0.35 eV on average, and was usually too narrow."}, "notes": ["The change that spin–orbit coupling makes to the gap is from HSE06 made self-consistent with it."], "caution": "The crystal's structure or ground state is in some doubt; see the notes after the results.", "structure": {"cell": {"a": 4.537, "c": 8.382}, "sites": [["Sr", "2a", 0, 0, 0], ["Ag", "2c", "1/3", "2/3", 0.25], ["As", "2d", "1/3", "2/3", 0.75]], "relaxed_in": "r²SCAN", "starting_structure": "a calculated one from the Open Quantum Materials Database"}, "values": {"band_gap_eV": 0.36, "gap_type": "direct", "valence_top_at": "Γ", "conduction_bottom_at": "Γ", "least_direct_gap_eV": 0.36, "band_gap_with_spin_orbit_eV": 0.29, "least_direct_gap_with_spin_orbit_eV": 0.29}, "ground_state": {"method": "r²SCAN", "program": "dft", "energy_above_hull_meV_per_atom": 0, "band_gap_eV": 0.1, "magnetic_order": "none"}, "notes_on_the_results": {"notes": ["The remaining notes are on the crystal's structure and ground state.", "The crystal's relaxation began in space group P6_3mc with 6 atoms in the primitive cell, and ended within 0.03 Å of the higher symmetry of space group P6_3/mmc.", "Learned potentials relaxed some other structures of this formula and put them higher, and DFT didn't calculate them, so one may still be lower."]}, "run_times": {"this_property": ["HSE06 single point (6 atoms, 144 k-points): 13 s on 16 vCPUs (AMD EPYC).", "HSE06 single point with band energies, 2 runs (6 atoms, 144 k-points, bands at 3 k-points): 23 to 26 s each on 16 vCPUs (AMD EPYC).", "r²SCAN+SOC single point with band energies (6 atoms, 108 k-points, with a search for the band edges over many further k-points): 7 s on 16 vCPUs (AMD EPYC).", "HSE06+SOC single point (6 atoms, 144 k-points): 1.9 min on 16 vCPUs (AMD EPYC).", "HSE06+SOC single point with band energies, 2 runs (6 atoms, 144 k-points, bands at 3 k-points): 3.9 to 5.3 min each on 16 vCPUs (AMD EPYC).", "Together these used 3.3 vCPU-hours."]}}